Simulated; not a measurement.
{"formula": "Cs2UOBr5", "space_group": "I4mm", "property": "magnetic ground state among collinear orders", "method": {"name": "r²SCAN+U (U = 1 eV on uranium)", "program": "dft", "known_error": "On oxides and halides of Ce and uranium we have tested it on only two measured magnets, which are too few to give its error."}, "notes": ["The moments are spins alone, and a site's is that within a sphere whose radius is about 0.4 of its atom's shortest bond.", "A label such as Br1 counts that element's sites, in the structure's order.", "The values with spin–orbit coupling rest on a further run, with no atom moved and the spins started along c. All the others leave it out. A small change in an actinide's spin doesn't show that the coupling matters little.", "The moments on uranium are the spins alone, without the orbital moment, which opposes the spin and is usually as large or larger. The real moments on uranium, and their order, may be quite different, or they may vanish.", "In our tests on UO₂, CeO₂ and CeF₃, the gap in r²SCAN+U was about 1 to 3 eV too narrow (against the measured gaps in Chen and Kaltsoyannis, J. Phys. Chem. C 126, 11426, 2022; Lukens et al., Chemical Science, 2023; and Itoh et al., Journal of Luminescence, 2009).", "With spin–orbit coupling a gap in r²SCAN+U is usually too narrow, so it needn't be nearer the real one than the gap without."], "caution": "Some of these results are doubtful; see the notes after them.", "values": {"magnetic_order": "antiferromagnetic", "kind_of_order_is_decided_in_this_method": false, "net_moment_μB_per_formula_unit": 0.0, "site_moments_μB": {"U": [0.8, -0.8], "O": [0.07, -0.07], "Br1": [0.04, -0.04]}, "with_spin_orbit": {"sizes_of_spin_moments_μB": {"U": 0.74}}, "without_it_on_the_same_k_points": {"sizes_of_spin_moments_μB": {"U": 0.8}}, "list_of_orders": [{"order": "the ground state's order (spins opposed in half of the U–U pairs at 7.75 Å)", "energy_meV_per_magnetic_atom": -0.3}, {"order": "spins opposed in all of the U–U pairs at 7.75 Å", "energy_meV_per_magnetic_atom": -0.2}, {"order": "parallel spins", "energy_meV_per_magnetic_atom": 0}, {"order": "no moments", "energy_meV_per_magnetic_atom": 901}]}, "structure": {"cell": {"a": 7.978, "c": 10.63}, "sites": [["Cs", "4b", 0, 0.5, 0], ["U", "2a", 0, 0, 0.24], ["O", "2a", 0, 0, 0.0704], ["Br", "2a", 0, 0, 0.498], ["Br", "8c", 0.249, 0.249, 0.2497]], "relaxed_in": "r²SCAN+U (U = 1 eV on uranium)", "starting_structure": "a calculated one from the Alexandria database"}, "ground_state": {"method": "r²SCAN+U", "program": "dft", "energy_above_hull_meV_per_atom": 27}, "notes_on_the_results": {"notes": ["By their coarse meshes of k-points, the list's energies can be several meV off.", "The magnetic order is undecided, since the lowest states are too close to rank with confidence. One of them has a net moment of 1.0 μB per formula unit, and the values are for another. Spins are opposed in half of the U–U pairs at 7.75 Å and in all at 7.98 Å. The spins form alternating (110) layers, 5.6 Å apart. With its spins parallel, the net moment is 1.00 μB per formula unit, which counts the spin outside the spheres too. The spins lie 7.8 Å or more apart and hardly couple, so they would be paramagnetic at all but the lowest temperatures.", "This is the lowest state found from four collinear starts. The list's distances and energies, per U, are from rougher runs with fewer k-points, on the structure relaxed from parallel spins. With the full k-points, and relaxed only where that promised a gain, this state lies 0.3 meV per U below parallel spins. Relaxing this order promised next to no gain, so its structure is the one to which the parallel start relaxed. The gap depends on the order: in r²SCAN+U and on the same k-points, another state, with a net moment of 1.0 μB per formula unit, has a gap that is 0.06 eV narrower. In the list, the state at +901 is a metal.", "The electrons with a U may settle in several states, and this is the lowest that a search found in this cell."]}}